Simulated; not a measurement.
{"formula": "GaTi4N3", "space_group": "P6_3/mmc", "property": "band gap", "method": {"name": "HSE06, without phonons or spin–orbit coupling", "program": "dft", "known_error": "In our tests HSE06 closed several narrow gaps, of up to 0.3 eV, and an optical one of 0.75 eV. A zero can also be false where the real crystal has a lower symmetry."}, "notes": ["The calculation keeps the crystal's symmetry, so it could miss a gap that needs orbitals or charges to order, or atoms to pair."], "caution": "The crystal's structure or ground state is in some doubt; see the notes after the results.", "structure": {"cell": {"a": 2.988, "c": 23.089}, "sites": [["Ga", "2c", "1/3", "2/3", 0.25], ["Ti", "4e", 0, 0, 0.156], ["Ti", "4f", "1/3", "2/3", 0.0545], ["N", "2a", 0, 0, 0], ["N", "4f", "1/3", "2/3", 0.6066]], "relaxed_in": "r²SCAN", "starting_structure": "a calculated one, made by putting other elements into a structure from the Materials Project or the Crystallography Open Database and relaxing it with the learned potential PET-OMat"}, "values": {"band_gap_eV": 0.0}, "ground_state": {"method": "r²SCAN", "program": "dft", "energy_above_hull_meV_per_atom": 0, "band_gap_eV": 0.0, "magnetic_order": "none"}, "notes_on_the_results": {"notes": ["The valence and conduction bands overlap, by at least 0.45 eV.", "The remaining notes are on the crystal's structure and ground state.", "The ground state's bands, in r²SCAN, touch or overlap only slightly, and that functional can close a real gap."]}, "run_times": {"this_property": ["HSE06 single point with band energies (16 atoms, 162 k-points, bands at 9 k-points): 4.1 min on 16 vCPUs (AMD EPYC).", "HSE06 single point (16 atoms, 162 k-points): 66 s on 16 vCPUs (AMD EPYC).", "Together these used 83 vCPU-minutes."]}}